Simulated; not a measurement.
{"formula": "HgCd2SeS2", "space_group": "Cmc2_1", "property": "point defect", "of": {"defect": "In on Cd's site"}, "method": {"name": "DD-RSH-CAM supercell at one k-point, with the atoms held where r²SCAN+rVV10 left them after a search in PBEsol, and corrected for its size", "program": "VASP 6.6.1, with our DFT code for the band gap and the permittivities, and pydefect 0.10.1 for the correction", "known_error": "Seventeen donors' levels were 0.19 eV from measured ones on average, but the six deeper than 0.1 eV were 0.4 off and the worst 1.7."}, "notes": ["Charges from +1 to −1 were calculated, in a supercell of 48 atoms whose images lie 10.0 Å apart. There, at one mean-value k-point, away from Γ, VASP relaxed eleven defect structures with PBEsol, and then, with r²SCAN+rVV10, the best at each charge that the defect held. A relaxation stops, often at its first step in the second functional, once it is predicted to gain under 4 meV more in the first or 8 meV in the second, and that gain is counted. One that runs out of steps may have up to 50 meV left. The size correction (after Kumagai and Oba) uses a static permittivity of 11.2 to 13.3 by axis.", "Only the nearest neighbours are listed, so longer bonds may be left out.", "A shallow level's depth isn't the hybrid's own, since the model takes its mass and permittivity from the study in r²SCAN.", "The remaining notes are on the crystal's structure and ground state.", "Without spin–orbit coupling, a narrow gap in r²SCAN+rVV10 of a compound of Sb, Te, Hg or Tl can be too wide as well as too narrow."], "caution": "Some of these results are doubtful; see the notes after them.", "values": {"host_band_gap_eV": 1.81, "stable_charges": [1, 0], "transition_levels": [{"charges": "+1/0", "above_valence_band_eV": 1.79, "below_conduction_band_eV": 0.01, "kind": "shallow donor"}]}, "structure": {"cell": {"a": 12.623, "b": 7.278, "c": 6.87}, "sites": [["Hg", "4a", 0, 0.1774, 0], ["Cd", "8b", 0.1722, 0.3383, 0.4831], ["Se", "4a", 0, 0.1718, 0.6115], ["S", "8b", 0.1696, 0.3363, 0.114]], "relaxed_in": "r²SCAN+rVV10", "starting_structure": "a calculated one from the Alexandria database"}, "ground_state": {"method": "r²SCAN+rVV10", "program": "our DFT code", "energy_above_hull_meV_per_atom": 29, "magnetic_order": "none"}, "notes_on_the_results": {"notes": ["VASP then ran DD-RSH-CAM on two of the defect's structures and on the perfect cell, with the atoms held. Those are the states that were stable in r²SCAN or might become so, and the hybrid hasn't tested any other charge. The valence-band top is the perfect cell's highest level, moved by r²SCAN's step from its k-point to the true top, and the gap of 1.8 eV is DD-RSH-CAM's by our DFT code. These values leave out spin–orbit coupling, which narrows the ground state's gap by 0.03 eV. DD-RSH-CAM's share of exact exchange falls from 100% at short range to 15% at long range, which is the inverse of the crystal's electronic permittivity, and is half way between at 0.4 Å.", "As the Fermi level rises through the gap, the defect's charge goes from +1 to 0. (+1/0) is shallow: no deeper state of its electron was found, and a hydrogen-like model with a calculated band mass of 0.11 free-electron masses binds it by roughly 0.011 eV. No negative state was found to be stable in the gap.", "Counting from the valence-band top, the study from r²SCAN+rVV10's energies, in HSE06's gap of 1.4 eV, has (+1/0) shallow, about 0.011 eV from the conduction-band bottom by a hydrogen-like model.", "At a charge of +1, it has 3 S at 2.47 Å and 1 Se at 2.57 Å, where Cd had 3 S at 2.53 Å and 1 Se at 2.64 Å.", "In DD-RSH-CAM some of the charge is in a band at a charge of 0, so that state is left out.", "At a charge of −1 the extra electrons spread widely from each of the search's usual starting structures that settled in PBEsol, whose conduction band lies too low. So four distorted starting structures were relaxed again at a k-point where that band lies 0.90 eV higher. The lowest structure that kept those electrons localised was relaxed in r²SCAN+rVV10 at the usual k-point, and kept them there too.", "These further numbers aren't settled. A state at a charge of 0 isn't counted, since some of the charge is in a band. If it is counted, then by DD-RSH-CAM's own states, at +1 and 0, (+1/0) lies 0.68 eV inside the conduction band. The energy of so spread an electron depends on the cell. At its one k-point, the perfect crystal's lowest empty level lies 1.11 eV above the conduction-band bottom, and the electron gains up to 0.25 eV by exchange with itself."]}, "run_times": {"this_property": ["Our DFT code, r²SCAN DFPT permittivity and Born charges with their ground state (12 atoms, 72 k-points, further k-points of its own for the field's response): 69 s on 16 vCPUs (AMD EPYC).", "Our DFT code, RPA@r²SCAN dielectric matrix at one q-point with its ground state (12 atoms, 4 k-points, 1,316 empty bands, 150 eV screening cutoff): 50 s on 16 vCPUs (AMD EPYC).", "Our DFT code, DD-RSH-CAM single point (12 atoms, 60 k-points): 3.6 min on 16 vCPUs (AMD EPYC).", "Our DFT code, r²SCAN single point, 2 runs (12 atoms): 14 s (36 k-points) and 27 s (120 k-points) on 4 vCPUs (AMD EPYC).", "Our DFT code, r²SCAN single point with band energies (12 atoms, 72 k-points, bands at 84 k-points): 18 s on 16 vCPUs (AMD EPYC).", "Our DFT code, r²SCAN single point with band energies (12 atoms, 72 k-points, bands at 4 k-points): 24 s on 4 vCPUs (AMD EPYC).", "Our DFT code, HSE06 single point (12 atoms, 60 k-points): 1.8 min on 16 vCPUs (AMD EPYC).", "Our DFT code, r²SCAN single point with band energies (12 atoms, 64 k-points, bands at 4 k-points): 17 s on 4 vCPUs (AMD EPYC).", "Our DFT code, r²SCAN DFPT Γ-point phonons, permittivity and Born charges with their ground state (12 atoms, 72 k-points, further k-points of its own for the field's response): 1.8 min on 16 vCPUs (AMD EPYC).", "pydefect, finite-size charge corrections, 12 runs: 2 s each on 4 vCPUs, summing to 24 s.", "Its runs, timed or not, include those on the perfect crystal, and the semilocal search for the defect's structures."]}}